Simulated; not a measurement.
{"formula": "TiCrAs", "space_group": "P-62m", "property": "Bader charges", "method": {"name": "r²SCAN, with Bader's analysis of the density", "program": "our DFT code", "known_error": "In our tests on over 100 crystals, our DFT code's and VASP's mean charges of an element differed by 0.01 e in the median, and by about 0.3 e at most, in perchlorates, where our DFT code's match a calculation with all the electrons."}, "notes": ["Sites are numbered by element in the order of the structure's list, and are given only where an element's atoms differ by 0.05 e or more.", "A Bader charge is not an oxidation state: in a salt it's usually smaller, and in an alloy it also counts how the atoms share the space.", "Our own script averages the atoms' charges, and gives any maximum of the density on a bond between two like atoms of a non-metal or metalloid to those atoms.", "Electrons between the atoms, as in an electride, count as an atom's unless the density has a maximum there.", "The remaining notes are on the crystal's structure and ground state.", "r²SCAN puts the magnetic metals Cr, Fe and Co too low in energy beside many of their compounds, so one that has been made can seem unstable, most of all where that element is among its competing phases.", "r²SCAN can give a metal moments that are too large, or that the real one lacks, and can choose the wrong order.", "r²SCAN's large moments on Cr made several metals' volumes over 5% too large in our tests."], "values": {"mean_charges_e": {"Ti": 1.25, "Cr": 0.41, "As": -1.66}, "charges_of_unlike_sites_e": {"As1": -1.58, "As2": -1.7}, "mean_basin_volumes_Å3": {"Ti": 11.1, "Cr": 12.6, "As": 21.1}}, "structure": {"cell": {"a": 6.491, "c": 3.683}, "sites": [["Ti", "3f", 0.415, 0, 0], ["Cr", "3g", 0.7517, 0, 0.5], ["As", "1a", 0, 0, 0], ["As", "2d", "1/3", "2/3", 0.5]], "relaxed_in": "r²SCAN", "starting_structure": "a calculated one from the Materials Project"}, "ground_state": {"method": "r²SCAN", "program": "our DFT code", "energy_above_hull_meV_per_atom": 82, "magnetic_order": "ferrimagnetic"}, "run_times": {"this_property": ["Our DFT code, r²SCAN single point with Bader charges (9 atoms, 896 k-points, spin-polarised): 97 s on 4 vCPUs (AMD EPYC)."]}}